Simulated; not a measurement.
{"formula": "Cu5V2O10", "space_group": "P2_1/c", "property": "Bader charges", "method": {"name": "r²SCAN, with Bader's analysis of the density", "program": "our DFT code", "known_error": "In our tests on over 100 crystals, our DFT code's and VASP's mean charges of an element differed by 0.01 e in the median, and by about 0.3 e at most, in perchlorates, where our DFT code's match a calculation with all the electrons."}, "notes": ["Sites are numbered by element in the order of the structure's list, and are given only where an element's atoms differ by 0.05 e or more.", "A Bader charge is not an oxidation state: in a salt it's usually smaller, and in an alloy it also counts how the atoms share the space.", "Our own script averages the atoms' charges, and gives any maximum of the density on a bond between two like atoms of a non-metal or metalloid to those atoms.", "The remaining notes are on the crystal's structure and ground state.", "r²SCAN can choose the wrong magnetic order, or give one to a crystal that really has none."], "caution": "The crystal's structure or ground state is in some doubt; see the notes after the results.", "values": {"mean_charges_e": {"Cu": 1.22, "V": 2.26, "O": -1.06}, "charges_of_unlike_sites_e": {"Cu1": 1.22, "Cu2": 1.2, "Cu3": 1.19, "Cu4": 1.24, "Cu5": 1.27, "O1": -1.08, "O2": -1.06, "O3": -1.1, "O4": -1.1, "O5": -1.09, "O6": -1.08, "O7": -1.1, "O8": -1.08, "O9": -0.98, "O10": -0.97}, "mean_basin_volumes_Å3": {"Cu": 10.2, "V": 7.5, "O": 13.3}}, "structure": {"cell": {"a": 8.376, "b": 6.183, "c": 16.195, "beta": 108.29}, "sites": [["Cu", "4e", 0.0245, 0.0704, 0.0875], ["Cu", "4e", 0.0609, 0.576, 0.1033], ["Cu", "4e", 0.159, 0.1333, 0.7812], ["Cu", "4e", 0.2696, 0.2339, 0.9806], ["Cu", "4e", 0.3688, 0.1991, 0.6727], ["V", "4e", 0.2164, 0.669, 0.8309], ["V", "4e", 0.4358, 0.6865, 0.6066], ["O", "4e", 0.0382, 0.1926, 0.9743], ["O", "4e", 0.0737, 0.6544, 0.7277], ["O", "4e", 0.1317, 0.1991, 0.6604], ["O", "4e", 0.1716, 0.0465, 0.3919], ["O", "4e", 0.1878, 0.5797, 0.3744], ["O", "4e", 0.2928, 0.6198, 0.1133], ["O", "4e", 0.3328, 0.0649, 0.0855], ["O", "4e", 0.3962, 0.1594, 0.7978], ["O", "4e", 0.4055, 0.6502, 0.8199], ["O", "4e", 0.4901, 0.2473, 0.4739]], "relaxed_in": "r²SCAN", "starting_structure": "a measured one from the Crystallography Open Database"}, "ground_state": {"method": "r²SCAN", "program": "our DFT code", "energy_above_hull_meV_per_atom": 14, "magnetic_order": "ferrimagnetic"}, "notes_on_the_results": {"notes": ["The remaining notes are on the crystal's structure and ground state.", "Without a U, the gap in r²SCAN of a compound with moments on an open d shell can be several times too narrow."]}, "run_times": {"this_property": ["Our DFT code, r²SCAN single point with Bader charges (68 atoms, 48 k-points, spin-polarised): 4.8 min on 16 vCPUs (AMD EPYC)."]}}